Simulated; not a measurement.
{"formula": "Li3CrH2O2", "space_group": "Cmmm", "property": "relaxed structure and formation energy", "method": {"name": "r²SCAN", "program": "dft", "known_error": "On compounds other than oxides and halides in our tests, it missed measured formation enthalpies by 0.06 eV per atom and volumes by 1.6% on average. Its competing phases and elements may have used any of our builds. Put on one zero, their energies agreed within 0.13 meV per atom in nine of ten, but about one magnetic run in fifty ended in another state."}, "notes": ["A learned potential took the relaxation's first steps, and DFT finished it. No distortion of lower symmetry was looked for, except any that an order of spins or orbitals brings, so the crystal may be unstable against one.", "The hull is built from a list of measured and predicted phases of these elements, in the same method. Most of those were relaxed by a learned potential and then loosely by DFT, which in a few left the potential's cell as it was.", "In our tests the cohesive energies of 22 transition metals missed by 0.4 eV per atom on average, and a compound carries its elements' errors in proportion.", "The formation energy leaves out zero-point energy, which matters with so much hydrogen.", "A label such as Li1 counts that element's sites, in the structure's order.", "The formation energy is relative to bcc Li, antiferromagnetic bcc Cr, O₂ molecules and H₂ molecules.", "Our list of phases has no other structure of this formula, so none was compared.", "Its gap is called direct or indirect in the zone of the magnetic cell, which is twice as large as the crystal's primitive cell and folds its bands.", "r²SCAN can choose the wrong magnetic order, or give one to a crystal that really has none."], "caution": "Some of these results are doubtful; see the notes after them.", "values": {"formation_energy_eV_per_atom": -1.47, "energy_above_hull_meV_per_atom": 0, "cohesive_energy_eV_per_atom": 3.79, "band_gap_eV": 2.36, "gap_is_direct": false, "least_direct_gap_eV": 2.57, "density_g_per_cm3": 2.77, "volume_Å3_per_atom": 8.0, "magnetic_order": "antiferromagnetic", "kind_of_order_is_decided_in_this_method": true, "net_moment_μB_per_formula_unit": 0.0, "dimensions_of_bonding": 3, "is_polar": false, "nearest_neighbours_Å": {"Cr–H": 1.78, "Li–O": 1.95}, "neighbours": {"Li1": "4 O at 2.07 Å and 2 H at 2.12 Å [LiO₄H₂ octahedron]", "Li2": "2 O at 1.95 Å (O–Li–O 180°) and 4 H at 2.03 Å [LiO₂H₄ octahedron, uneven bonds, angles 84 to 96°]", "Cr": "2 H at 1.78 Å (180° apart) and 4 O at 1.98 Å [CrH₂O₄ octahedron]", "O": "4 Li (2 at 1.95 and 2 at 2.07 Å) and 2 Cr at 1.98 Å", "H": "1 Cr at 1.78 Å and 5 Li (4 at 2.03 and 1 at 2.12 Å)"}, "shortest_distances_of_other_pairs_Å": {"Li–Li": 2.81, "Li–Cr": 2.81, "Cr–Cr": 2.85}, "lowest_mixture_of_other_formulas": [{"formula": "LiH", "space_group": "Fm-3m", "share_of_atoms": 0.5, "formation_energy_eV_per_atom": -0.468, "structure_is_from": "the Materials Project"}, {"formula": "LiCrO2", "space_group": "R-3m", "share_of_atoms": 0.5, "formation_energy_eV_per_atom": -2.429, "structure_is_from": "the Materials Project"}], "energy_above_that_mixture_meV_per_atom": -22}, "structure": {"cell": {"a": 5.75, "b": 7.812, "c": 2.848}, "sites": [["Li", "2a", 0, 0, 0], ["Li", "4f", 0.25, 0.25, 0.5], ["Cr", "2b", 0.5, 0, 0], ["O", "4h", 0.2603, 0, 0.5], ["H", "4i", 0, 0.2717, 0]], "relaxed_in": "r²SCAN", "before_relaxation": {"source": "a calculated one, made by putting other elements into a structure from the Materials Project or the Crystallography Open Database and relaxing it with the learned potential PET-OMat", "space_group": "Cmmm", "cell": {"a": 5.774, "b": 7.912, "c": 2.924}, "sites": [["Li", "2a", 0, 0, 0], ["Li", "4f", 0.25, 0.25, 0.5], ["Cr", "2b", 0.5, 0, 0], ["O", "4h", 0.2603, 0, 0.5], ["H", "4i", 0, 0.2702, 0]]}}, "notes_on_the_results": {"notes": ["Through its 4 O and 2 H, Li1 shares edges with 10 Li and 2 Cr, and corners with 6 Cr. Through its 2 O and 4 H, Li2 shares edges with 8 Li and 4 Cr, and corners with 6 Li (Li–O/H–Li 170 to 177°). Through its 4 O and 2 H, Cr shares edges with 10 Li and 2 Cr, and corners with 6 Li.", "The relaxed crystal is itself among the listed phases, one from our own calculations.", "Without a U, the gap in r²SCAN of a compound with moments on an open d shell can be several times too narrow."]}, "run_times": {"relaxation_and_ground_state": ["r²SCAN single point, 10 runs: from 4 s (8 atoms, 128 k-points, light settings) to 10 s (32 atoms, 32 k-points, spin-polarised, light settings) on 4 vCPUs (AMD EPYC), summing to 66 s.", "r²SCAN single point, 4 runs (spin-polarised): from 5 s (32 atoms, 32 k-points, light settings) to 6 s (16 atoms, 300 k-points) on 16 vCPUs (AMD EPYC), summing to 22 s.", "r²SCAN relaxation (8 atoms, 128 k-points, spin-polarised, 6 steps): 12 s on 4 vCPUs (Intel Xeon).", "r²SCAN relaxation, 2 runs (spin-polarised): 7 s (16 atoms, 4×4×4 k-mesh, 6 steps) and 19 s (32 atoms, 32 k-points, 5 steps) on 16 vCPUs (AMD EPYC).", "r²SCAN single point with band energies, 2 runs (16 atoms, 300 k-points, spin-polarised): 6 s (bands at 24 k-points) and 11 s (bands at 96 k-points) on 16 vCPUs (AMD EPYC).", "Together these used 23 vCPU-minutes."]}}